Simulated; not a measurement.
{"formula": "CuMoO4", "space_group": "P-1", "property": "relaxed structure and formation energy", "method": {"name": "r²SCAN", "program": "dft", "known_error": "On oxides and halides in our tests, it missed measured formation enthalpies by 0.07 eV per atom and volumes by 1% on average. Its competing phases and elements may have used any of our builds. Put on one zero, their energies agreed within 0.13 meV per atom in nine of ten, but about one magnetic run in fifty ended in another state."}, "notes": ["A learned potential took the relaxation's first steps, and DFT finished it. No distortion of lower symmetry was looked for, except any that an order of spins or orbitals brings, so the crystal may be unstable against one.", "The hull is built from a list of measured and predicted phases of these elements, in the same method. Most of those were relaxed by a learned potential and then loosely by DFT, which in a few left the potential's cell as it was.", "In our tests the cohesive energies of 22 transition metals missed by 0.4 eV per atom on average, and a compound carries its elements' errors in proportion.", "A label such as O1 counts that element's sites, in the structure's order.", "A crystal with this formula and space group has been made, but this one began from another, predicted structure, and needn't have the same arrangement of atoms.", "The formation energy is relative to fcc Cu, bcc Mo and O₂ molecules.", "Its gap is called direct or indirect in the zone of the magnetic cell, which is twice as large as the crystal's primitive cell and folds its bands.", "r²SCAN can choose the wrong magnetic order, or give one to a crystal that really has none."], "caution": "Some of these results are doubtful; see the notes after them.", "structure": {"cell": {"a": 5.183, "b": 5.304, "c": 5.775, "alpha": 113.23, "beta": 92.8, "gamma": 96.07}, "sites": [["Cu", "2i", 0.2389, 0.0418, 0.1485], ["Mo", "2i", 0.2418, 0.4452, 0.7951], ["O", "2i", 0.0743, 0.7356, 0.2177], ["O", "2i", 0.159, 0.7697, 0.7995], ["O", "2i", 0.3414, 0.263, 0.4998], ["O", "2i", 0.4005, 0.306, 0.0285]], "relaxed_in": "r²SCAN", "before_relaxation": {"source": "a calculated one from the Open Quantum Materials Database", "space_group": "P-1", "cell": {"a": 5.101, "b": 5.289, "c": 5.698, "alpha": 112.43, "beta": 92.87, "gamma": 95.31}, "sites": [["Cu", "2i", 0.2426, 0.0375, 0.1463], ["Mo", "2i", 0.2386, 0.4487, 0.7926], ["O", "2i", 0.0865, 0.7279, 0.2168], ["O", "2i", 0.1512, 0.7757, 0.7896], ["O", "2i", 0.3463, 0.2609, 0.4961], ["O", "2i", 0.4078, 0.2976, 0.0224]]}}, "values": {"formation_energy_eV_per_atom": -1.622, "energy_above_hull_meV_per_atom": 28, "cohesive_energy_eV_per_atom": 5.1, "band_gap_eV": 1.38, "gap_is_direct": false, "least_direct_gap_eV": 1.45, "density_g_per_cm3": 5.14, "volume_Å3_per_atom": 12.03, "magnetic_order": "antiferromagnetic", "kind_of_order_is_decided_in_this_method": true, "net_moment_μB_per_formula_unit": 0.0, "dimensions_of_bonding": 3, "is_polar": false, "nearest_neighbours_Å": {"Mo–O": 1.73, "Cu–O": 1.91}, "neighbours": {"Cu": "6 O (4 at 1.91 to 1.95, 1 at 2.37 and 1 at 2.71 Å) and 1 Cu at 2.83 Å [1 more O at 3.14 Å]", "Mo": "6 O (5 at 1.73 to 2.11 and 1 at 2.57 Å) [MoO₆ octahedron, uneven bonds, angles 69 to 107°]", "O1": "2 Mo at 1.79 and 2.57 Å and 1 Cu at 1.94 Å", "O2": "1 Mo at 1.81 Å and 2 Cu at 1.95 and 2.37 Å", "O3": "1 Mo at 1.73 Å and 1 Cu at 1.91 Å (Mo–O–Cu 147°)", "O4": "2 Cu at 1.93 and 2.71 Å and 2 Mo at 1.96 and 2.11 Å"}, "shortest_distances_of_other_pairs_Å": {"Cu–Mo": 3.02, "Mo–Mo": 3.33}, "lowest_mixture_of_other_formulas": [{"formula": "Cu3Mo2O9", "space_group": "P-1", "share_of_atoms": 0.778, "formation_energy_eV_per_atom": -1.522, "structure_is_from": "the Materials Project"}, {"formula": "MoO3", "space_group": "P2_1/c", "share_of_atoms": 0.222, "formation_energy_eV_per_atom": -2.069, "structure_is_from": "the Materials Project"}], "energy_above_that_mixture_meV_per_atom": 21}, "measured": ["Measured: formation enthalpy -225 kcal/mol (298 K).", "Measured: formation enthalpy -225 kcal/mol, or -1.63 eV/atom (298 K).", "Measured: volume 11.13 Å³/atom (diffraction)."], "notes_on_the_results": {"notes": ["Through its 6 O, Cu shares a face with 1 Mo, edges with 2 Cu, and corners with 6 Mo. Through its 6 O, Mo shares a face with 1 Cu, edges with 2 Mo, and corners with 6 Cu.", "The crystal lies 28 meV per atom above another structure of this formula, a measured one (COD 1535336) in space group P-1 too but with its atoms arranged differently. That structure has a formation energy of −1.650 eV per atom and 11.1 Å³ per atom, and is listed with 12 atoms in its primitive cell. On its own mesh of k-points, that structure's gap is 1.2 eV in r²SCAN (a full calculation may find another magnetic order, and a gap that differs by about 1 eV).", "The MoO₃ in the mixture lies 28 meV per atom below a measured form, which is in space group Pnma (COD 9014987).", "Without a U, the gap in r²SCAN of a compound with moments on an open d shell can be several times too narrow."]}, "run_times": {"relaxation_and_ground_state": ["The learned potential PET-MAD, first guess at the structure, which DFT may not use (12 atoms): 13 s on 4 vCPUs (Intel Xeon).", "r²SCAN single point, 2 runs (12 atoms): 11 s (150 k-points, light settings) and 17 s (75 k-points, spin-polarised) on 4 vCPUs (AMD EPYC).", "r²SCAN single point, 25 runs (spin-polarised): from 8 s (12 atoms, 150 k-points, light settings) to 21 s (24 atoms, 144 k-points) on 16 vCPUs (AMD EPYC), summing to 5.4 min.", "r²SCAN relaxation, 3 runs (spin-polarised, 7 steps): from 17 s (12 atoms, 150 k-points) to 45 s (24 atoms, 144 k-points) on 16 vCPUs (AMD EPYC), summing to 1.7 min.", "r²SCAN single point with band energies, 3 runs (24 atoms, 144 k-points, spin-polarised): from 28 s (bands at 60 k-points) to 42 s (bands at 112 k-points) on 16 vCPUs (AMD EPYC), summing to 1.8 min.", "Together these used 2.4 vCPU-hours."]}}